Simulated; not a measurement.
{"formula": "Y4HfP5", "space_group": "I4/mmm", "property": "electric field gradients and quadrupole couplings", "method": {"name": "r²SCAN", "program": "dft", "known_error": "In our tests on 74 crystals, 83 quadrupole couplings of various elements lay typically 10% from the measured ones, and within 25% four times in five, though small ones can be far off."}, "notes": ["The gradients are for atoms at rest. Vzz is the tensor's principal value of largest size. A coupling is the size of eQVzz/h, for the isotope's tabulated quadrupole moment Q (Stone, IAEA, INDC(NDS)-0833, 2021). A site's number counts its element's sites in the structure's order.", "Spin–orbit coupling is left out, which can move the gradients at and beside Hf. In our tests it moved some heavy elements' by next to nothing, and Bi's in Bi₂Se₃ by over half."], "values": {"sites": {"Y1": {"Vzz_1e21_V_per_m2": 3.66, "asymmetry": 0.0}, "Y2": {"Vzz_1e21_V_per_m2": -0.53, "asymmetry": 0.0}, "Hf": {"Vzz_1e21_V_per_m2": -22.1, "asymmetry": 0.0, "Vzz_axis": "along c (towards a neighbouring P)", "isotope": "177Hf", "quadrupole_coupling_size_MHz": 1801, "highest_NQR_line_MHz": 386}, "P1": {"Vzz_1e21_V_per_m2": -3.65, "asymmetry": 0.0}, "P2": {"Vzz_1e21_V_per_m2": 0.7, "asymmetry": 0.0}, "P3": {"Vzz_1e21_V_per_m2": 0.54, "asymmetry": 0.0}}}, "structure": {"cell": {"a": 3.95, "c": 27.851}, "sites": [["Y", "4e", 0, 0, 0.1989], ["Y", "4e", 0, 0, 0.4013], ["Hf", "2a", 0, 0, 0], ["P", "2b", 0, 0, 0.5], ["P", "4e", 0, 0, 0.0947], ["P", "4e", 0, 0, 0.3008]], "relaxed_in": "r²SCAN", "starting_structure": "a calculated one from the Alexandria database"}, "ground_state": {"method": "r²SCAN", "program": "dft", "energy_above_hull_meV_per_atom": 35, "magnetic_order": "none"}, "notes_on_the_results": {"notes": ["At Y1, Y2, P1, P2 and P3, a coarser mesh of k-points may change the gradient by up to a quarter, or by 0.04 × 10²¹ V/m² where it is small."]}, "run_times": {"this_property": ["r²SCAN single point with electric field gradients, 2 runs (10 atoms): 10 s (1,024 k-points) and 12 s (2,048 k-points) on 16 vCPUs (AMD EPYC)."]}}